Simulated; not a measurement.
{"formula": "PbVO2(SeO3)F", "space_group": "Pbca", "property": "the band gap as a Kohn–Sham gap plus an explicit derivative discontinuity", "method": {"name": "the GLLB-SC potential, starting from the crystal as relaxed in r²SCAN", "program": "GPAW 26.7.0", "run_in": "GLLB-SC", "in_general": "Kuisma and colleagues' potential (2010) models exact exchange, and jumps when an electron is added. It runs self-consistently on the ground state's structure, in any antiferromagnetic order, without spin–orbit coupling. Against measured gaps (Tran and Blaha's list, 2017), at measured cells, ours err by 0.35 eV without bias for 29 common s–p semiconductors. They average 0.8 eV too high for 19 wide-gap insulators, and 0.9 too low for four copper(I) compounds. GPAW gives the levels and the discontinuity, and our own scripts find the band edges. Any check in JDFTx uses pseudopotentials from an atomic solver of our own, since it can't read GPAW's files."}, "values": {"band_gap_in_GLLB-SC_in_eV": 3.88, "excess_of_the_least_direct_gap_over_the_band_gap_in_GLLB-SC_in_eV": 0}, "structure": {"cell": {"a": 8.159, "b": 12.974, "c": 9.848}, "sites": [["Pb", "8c", 0.1463, 0.1744, 0.2387], ["V", "8c", 0.0821, 0.5969, 0.9492], ["Se", "8c", 0.1733, 0.5884, 0.5517], ["O", "8c", 0.0463, 0.016, 0.3732], ["O", "8c", 0.1323, 0.6074, 0.3873], ["O", "8c", 0.139, 0.1515, 0.5669], ["O", "8c", 0.1766, 0.6676, 0.8386], ["O", "8c", 0.2313, 0.0409, 0.055], ["F", "8c", 0.0974, 0.7011, 0.0999]], "relaxed_in": "r²SCAN", "starting_structure": "a measured one from the Crystallography Open Database"}, "notes_on_the_results": {"notes": ["Band gap in GLLB-SC, by GPAW, on the structure that r²SCAN gave: 3.88 eV, direct, at Γ.", "The Kohn–Sham levels lie 3.04 eV apart, and the derivative discontinuity raises the empty ones by 0.84 eV.", "Band gap in r²SCAN itself, by our DFT code in the ground state: 3.01 eV, direct, at Γ."]}, "run_times": {"this_calculation": ["GPAW, GLLB-SC ground state and band-edge search (72 atoms, 12 k-points): 4.2 h on 32 vCPUs (AMD EPYC)."]}}